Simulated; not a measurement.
{"formula": "C12H16Br2CuN4O4", "space_group": "P2_1/c", "property": "electric field gradients and quadrupole couplings", "method": {"name": "r²SCAN+rVV10", "program": "dft", "known_error": "In our tests on 74 crystals, none a known magnet or with a U, 83 quadrupole couplings lay typically 10% from the measured ones, but small ones can be far off, and in four salts with nearly degenerate d orbitals Fe's Mössbauer splittings were mostly 1.6 to 3 times too large."}, "notes": ["The gradients are for atoms at rest. Vzz is the tensor's principal value of largest size. A coupling is the size of eQVzz/h, for the isotope's tabulated quadrupole moment Q (Stone, IAEA, INDC(NDS)-0833, 2021). A site's number counts its element's sites in the structure's order.", "The gradients are those of the magnetic state, whose order, uneven filling of the orbitals or slight distortion can give a site a gradient or an asymmetry that the structure's symmetry forbids. Where it makes a site's atoms differ, the largest is given. An NQR line leaves out the hyperfine field of that order, which would split it.", "Our tests had no ²H, and no ¹⁴N in a molecule. Where water or a CH₃, NH₃ or NH₄ group turns, a measured coupling is an average, and can be far smaller.", "The remaining notes are on the crystal's structure and ground state.", "r²SCAN binds monovalent Cu in oxides too weakly against divalent Cu and the metal, by about 0.1 eV for each Cu atom in our test against measurement. So it makes Cu₂O unstable against CuO and Cu, though the real one is stable.", "Without a U, the gap in r²SCAN+rVV10 of a compound with moments on an open d shell can be several times too narrow.", "r²SCAN+rVV10 can choose the wrong magnetic order, or give one to a crystal that really has none."], "caution": "Some of these results are doubtful; see the notes after them.", "structure": {"cell": {"a": 6.249, "b": 10.203, "c": 13.649, "beta": 110.45}, "sites": [["N", "4e", 0.2098, 0.1364, 0.0773], ["N", "4e", 0.2612, 0.6412, 0.9996], ["H", "4e", 0.0172, 0.0079, 0.7888], ["H", "4e", 0.126, 0.1392, 0.8432], ["H", "4e", 0.1445, 0.0484, 0.6343], ["H", "4e", 0.2042, 0.5591, 0.9556], ["H", "4e", 0.2543, 0.7093, 0.2725], ["H", "4e", 0.4298, 0.6446, 0.0461], ["H", "4e", 0.4401, 0.5753, 0.7662], ["H", "4e", 0.5078, 0.0285, 0.1217], ["Cu", "2a", 0, 0, 0], ["C", "4e", 0.1084, 0.2477, 0.5784], ["C", "4e", 0.1372, 0.7518, 0.4893], ["C", "4e", 0.2286, 0.1414, 0.6342], ["C", "4e", 0.4332, 0.1225, 0.1283], ["C", "4e", 0.4354, 0.7245, 0.314], ["C", "4e", 0.4606, 0.1565, 0.6897], ["O", "4e", 0.1191, 0.0451, 0.8543], ["O", "4e", 0.2198, 0.6478, 0.537], ["Br", "4e", 0.1785, 0.13, 0.3496]], "relaxed_in": "r²SCAN+rVV10", "starting_structure": "a measured one from the Crystallography Open Database"}, "values": {"sites": {"N1": {"Vzz_1e21_V_per_m2": -5.94, "asymmetry": 0.12, "isotope": "14N", "quadrupole_coupling_size_MHz": 2.94, "highest_NQR_line_MHz": 2.29}, "N2": {"Vzz_1e21_V_per_m2": -5.75, "asymmetry": 0.35, "isotope": "14N", "quadrupole_coupling_size_MHz": 2.84, "highest_NQR_line_MHz": 2.38}, "H1": {"Vzz_1e21_V_per_m2": 3.78, "asymmetry": 0.12, "isotope": "2H", "quadrupole_coupling_size_MHz": 0.261, "highest_NQR_line_MHz": 0.204}, "H2": {"Vzz_1e21_V_per_m2": 3.83, "asymmetry": 0.12, "isotope": "2H", "quadrupole_coupling_size_MHz": 0.265, "highest_NQR_line_MHz": 0.206}, "H3": {"Vzz_1e21_V_per_m2": 2.72, "asymmetry": 0.08, "isotope": "2H", "quadrupole_coupling_size_MHz": 0.188, "highest_NQR_line_MHz": 0.145}, "H4": {"Vzz_1e21_V_per_m2": 3.2, "asymmetry": 0.17, "isotope": "2H", "quadrupole_coupling_size_MHz": 0.221, "highest_NQR_line_MHz": 0.176}, "H5": {"Vzz_1e21_V_per_m2": 2.74, "asymmetry": 0.05, "isotope": "2H", "quadrupole_coupling_size_MHz": 0.189, "highest_NQR_line_MHz": 0.144}, "H6": {"Vzz_1e21_V_per_m2": 3.1, "asymmetry": 0.16, "isotope": "2H", "quadrupole_coupling_size_MHz": 0.214, "highest_NQR_line_MHz": 0.169}, "H7": {"Vzz_1e21_V_per_m2": 2.84, "asymmetry": 0.05, "isotope": "2H", "quadrupole_coupling_size_MHz": 0.196, "highest_NQR_line_MHz": 0.15}, "H8": {"Vzz_1e21_V_per_m2": 2.69, "asymmetry": 0.05, "isotope": "2H", "quadrupole_coupling_size_MHz": 0.186, "highest_NQR_line_MHz": 0.142}, "Cu": {"Vzz_1e21_V_per_m2": -14.4, "asymmetry": 0.23, "Vzz_axis": "at 90° to its shortest bond (to N)", "isotope": "63Cu", "quadrupole_coupling_size_MHz": 76.8, "highest_NQR_line_MHz": 38.7}, "C1": {"Vzz_1e21_V_per_m2": -2.02, "asymmetry": 0.89}, "C2": {"Vzz_1e21_V_per_m2": 3.46, "asymmetry": 0.34}, "C3": {"Vzz_1e21_V_per_m2": 3.2, "asymmetry": 0.15}, "C4": {"Vzz_1e21_V_per_m2": 3.35, "asymmetry": 0.92}, "C5": {"Vzz_1e21_V_per_m2": 3.5, "asymmetry": 0.09}, "C6": {"Vzz_1e21_V_per_m2": 4.03, "asymmetry": 0.07}, "O1": {"Vzz_1e21_V_per_m2": -14.0, "asymmetry": 0.83, "isotope": "17O", "quadrupole_coupling_size_MHz": 8.69, "highest_NQR_line_MHz": 2.36}, "O2": {"Vzz_1e21_V_per_m2": 10.4, "asymmetry": 0.99, "isotope": "17O", "quadrupole_coupling_size_MHz": 6.42, "highest_NQR_line_MHz": 1.7}, "Br": {"Vzz_1e21_V_per_m2": -5.04, "asymmetry": 0.66, "isotope": "79Br", "quadrupole_coupling_size_MHz": 37.6, "highest_NQR_line_MHz": 20.1}}}, "ground_state": {"method": "r²SCAN+rVV10", "program": "dft", "energy_above_hull_meV_per_atom": 173, "magnetic_order": "ferromagnetic", "kind_of_order_is_decided_in_this_method": false}, "notes_on_the_results": {"notes": ["By Löwdin's projections, Cu's d orbitals hold 9.27 electrons, and dxy + dx²−y² − (dxz + dyz)/2 − dz² is −0.61, with z along the axis of Vzz. These counts move charge from anions to cations, so they compare only between sites with like neighbours, and to about 0.03 electron. A positive imbalance makes Vzz more positive, but uneven p orbitals, which aren't counted, often outweigh it.", "Where the asymmetry is near 1, Vzz's sign and axis say little.", "The remaining notes are on the crystal's structure and ground state.", "Its volume ends 5% smaller than in the measured structure from which it began. The calculation leaves out thermal and zero-point expansion.", "The magnetic order is undecided, since the lowest states are too close to rank with confidence."]}, "run_times": {"this_property": ["r²SCAN+rVV10 single point with electric field gradients (78 atoms, 48 k-points, spin-polarised): 3.5 min on 16 vCPUs (Intel Xeon).", "r²SCAN+rVV10 single point (78 atoms, 48 k-points, spin-polarised): 2.7 min on 16 vCPUs (Intel Xeon).", "Together these used 99 vCPU-minutes."]}}